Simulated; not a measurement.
{"formula": "Fe5RhAl6", "space_group": "Cmmm", "property": "altermagnetism and spin splitting", "method": {"name": "r²SCAN", "program": "dft", "known_error": "Its classing of a given order agreed with a second analysis for all 137 antiferromagnets in our tests, so it is as sure as the calculated order and structure."}, "notes": ["The remaining notes are on the crystal's structure and ground state.", "r²SCAN puts the magnetic metals Cr, Fe and Co too low in energy beside many of their compounds, so one that has been made can seem unstable, most of all where that element is among its competing phases.", "r²SCAN can give a metal moments that are too large, or that the real one lacks, and can choose the wrong order."], "structure": {"cell": {"a": 3.93, "b": 11.793, "c": 6.568}, "sites": [["Fe", "2a", 0, 0, 0], ["Fe", "4i", 0, 0.3349, 0], ["Fe", "4j", 0, 0.3315, 0.5], ["Rh", "2d", 0, 0, 0.5], ["Al", "4l", 0, 0.5, 0.2516], ["Al", "8n", 0, 0.1683, 0.249]], "relaxed_in": "r²SCAN", "starting_structure": "a calculated one from the Alexandria database"}, "values": {"is_altermagnet": false, "largest_spin_moment_within_a_sphere_μB": 2.29}, "ground_state": {"method": "r²SCAN", "program": "dft", "energy_above_hull_meV_per_atom": 35, "magnetic_order": "antiferromagnetic"}, "notes_on_the_results": {"notes": ["In the calculated order, spins are opposed in all of the Fe3–Fe3 pairs at 2.75 Å and in all of the Fe1–Fe2 pairs at 2.77 Å. An element's sites are numbered as they come in the structure. The real crystal's pattern can be another.", "It isn't an altermagnet, since a translation takes one spin's atoms to the other's, which makes the two spins' bands the same at every k-point. None of the orders that were searched is one."]}}